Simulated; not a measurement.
{"formula": "Zn4P6N12S", "space_group": "I-43m", "property": "elastic stiffness", "method": {"name": "r²SCAN, from the stresses under strains of about 1% with the atoms relaxed, at 0 K", "program": "dft", "known_error": "In our tests of r²SCAN on semiconductors and insulators without moments, the bulk modulus was typically 6% from the measured one (167 crystals), and the shear modulus 4%, mostly too high (57)."}, "notes": ["The constants are the independent ones, in Voigt's notation.", "The first three moduli are a polycrystal's, as Hill's means of Reuss's and Voigt's bounds, and they give the sound speeds and the Debye temperature. The hydrostatic bulk modulus is a single crystal's, in the limit of zero pressure. The minimum conductivity is Cahill's estimate of what vibrations alone would carry in the same solid fully disordered, at high temperature, and isn't the crystal's.", "An elastically stable crystal can still have unstable vibrations.", "The remaining notes are on the crystal's structure and ground state.", "The gap in r²SCAN is typically 20 to 30% too narrow, by our tests."], "values": {"bulk_modulus_GPa": 165, "shear_modulus_GPa": 87.4, "young_modulus_GPa": 223, "poisson_ratio": 0.28, "elastically_stable": true, "elastic_constants_GPa": {"C11": 256, "C12": 120, "C44": 104}, "density_g_per_cm3": 3.93, "hydrostatic_bulk_modulus_GPa": 165, "bulk_modulus_bounds_GPa": [165, 165], "shear_modulus_bounds_GPa": [85.5, 89.3], "universal_anisotropy_index": 0.22, "bulk_over_shear_modulus": 1.89, "young_moduli_along_x_y_z_GPa": [179, 179, 179], "linear_compressibilities_along_x_y_z_per_TPa": [2.02, 2.02, 2.02], "longitudinal_sound_speed_km_per_s": 8.46, "transverse_sound_speed_km_per_s": 4.71, "mean_sound_speed_km_per_s": 5.25, "debye_temperature_K": 685, "minimum_lattice_thermal_conductivity_W_per_m_K": 1.9}, "measured": ["Measured: density 3.86 g/cm³ (cubic, X-ray density from lattice parameter)."], "structure": {"cell": {"a": 8.177}, "sites": [["Zn", "8c", 0.1658, 0.1658, 0.1658], ["P", "12d", 0.25, 0.5, 0], ["N", "24g", 0.1402, 0.1402, 0.41], ["S", "2a", 0, 0, 0]], "relaxed_in": "r²SCAN", "starting_structure": "a calculated one from the Materials Project"}, "ground_state": {"method": "r²SCAN", "program": "dft", "energy_above_hull_meV_per_atom": 0, "magnetic_order": "none"}, "run_times": {"this_property": ["r²SCAN relaxation in a fixed cell for the elastic constants, 2 runs (23 atoms, 4×4×4 k-mesh): 31 s (6 steps) and 54 s (8 steps) on 16 vCPUs (AMD EPYC).", "r²SCAN relaxation in a fixed cell for the elastic constants (23 atoms, 4×4×4 k-mesh, 1 step): 15 s on 4 vCPUs (AMD EPYC).", "Together these used 24 vCPU-minutes."]}}